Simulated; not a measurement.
{"formula": "LiBSe2", "space_group": "I-42d", "property": "effective masses", "method": {"name": "r²SCAN without spin–orbit coupling or phonons, as the bare bands' conductivity masses, averaged over each edge's carriers at 300 K", "program": "The DFT code and BoltzTraP2 26.3.1", "known_error": "In our tests against HSE06 with spin–orbit coupling, r²SCAN's mean masses were 8% off for the electrons of 12 semiconductors and 13% off for the holes of nine, which were mostly too light."}, "notes": ["A carrier's mass is the harmonic mean over directions.", "The distance to the next band is the least at one k-point, among the states within 0.1 eV of the edge.", "The remaining notes are on the crystal's structure and ground state.", "The gap in r²SCAN is typically 20 to 30% too narrow, by our tests."], "values": {"electron_mass_mₑ": 0.41, "electron_masses_by_direction_mₑ": {"in the ab plane": 0.5, "along c": 0.31}, "electron_density_of_states_mass_mₑ": 0.42, "effective_density_of_conduction_states_at_300_K_per_cm3": 6.9e+18, "conduction_bottom_at": "Γ", "distance_to_the_next_conduction_band_eV": 1.83, "hole_mass_mₑ": 0.44, "hole_masses_by_direction_mₑ": {"in the ab plane": 0.54, "along c": 0.32}, "hole_density_of_states_mass_mₑ": 0.43, "effective_density_of_valence_states_at_300_K_per_cm3": 7.1e+18, "valence_top_at": "Γ", "distance_to_the_next_valence_band_eV": 0.64}, "structure": {"cell": {"a": 5.682, "c": 8.809}, "sites": [["Li", "4a", 0, 0, 0], ["B", "4b", 0, 0, 0.5], ["Se", "8d", 0.3167, 0.25, 0.125]], "relaxed_in": "r²SCAN", "starting_structure": "a calculated one, made by putting other elements into a structure from the Materials Project or the Crystallography Open Database and relaxing it with the learned potential PET-OMat"}, "ground_state": {"method": "r²SCAN", "program": "dft", "energy_above_hull_meV_per_atom": 9, "magnetic_order": "none"}, "run_times": {"this_property": ["r²SCAN single point with band energies, 4 runs (8 atoms, 75 k-points): from 12 s (bands at 51 k-points) to 15 s (bands at 87 k-points) on 4 vCPUs (Intel Xeon), summing to 53 s.", "r²SCAN single point with band energies, 2 runs (8 atoms, 75 k-points, bands at 320 k-points): 6 s each on 16 vCPUs (AMD EPYC).", "BoltzTraP2, band interpolation and Boltzmann transport (8 atoms, 2 bands, 242 irreducible k-points): 9 s on 4 vCPUs (Intel Xeon).", "Together these used 7.3 vCPU-minutes."]}}